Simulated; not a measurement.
{"material": "amorphous Ga₀.₇La₀.₃O₁.₅ on monolayer WS₂", "family": "amorphous insulators on monolayer channels", "design": {"channel": "WS2", "host": "Ga", "guest": "La", "share": 0.3, "nitrogen": 0}, "what": "one periodic stack of amorphous Ga₀.₇La₀.₃O₁.₅ and monolayer WS₂, with two interfaces", "formula": "Ga35La15W12H8O79S24", "method": "A stack is periodic, with one perfect trigonal prismatic sheet of 12 formula units between the two faces of a film of the insulator. The film was melted and quenched alone by the learned potential PET-MAD, with every mass set to 25 u, and four hydrogens on each face, which extra anions balance (two H₂O in an oxide). Restraints kept it within 21 Å, the anions apart, and each hydrogen on an anion near its face. That potential, with D3's dispersion, laid the sheet on the film and set the stack's height. Then r²SCAN+rVV10 relaxed its atoms for up to about eight steps at Γ, and r²SCAN at one other k-point lined up the sheet and the film's middle by the potentials at their atoms. The insulator's edges are medians over 6 cells of the glass alone, which PET-MAD quenched and r²SCAN relaxed. They are from PBE0 with 1/ε∞ of exact exchange, in one snapshot of PET-MAD's zero-point and 300 K vibrations. The sheet is cut from the 2H crystal, as r²SCAN+rVV10 relaxes that. Its edges are the free sheet's in HSE06, each moved as spin–orbit coupling moves r²SCAN's. The code is our DFT code, but for the crystal, the spin–orbit shifts and the glass's ε∞, which are VASP's.", "check_against_measurements": {"summary": "This method failed its check, against 20 barriers for holes by photoemission on MoS₂ and WS₂ of one or more layers. A change of insulator was 1.31 eV off (root mean square), where 0.5 was allowed and predicting no change gives 1.28. The values were 1.0 eV off, and the worst, one each of TiO₂ and ZnO, 2.5 eV. Three changes of channel on silica were 0.95 eV off, against 0.57. Six conduction edges by internal photoemission were from 0.4 eV too low to 1.4 eV too high. These figures are from before hydrogen was tethered to the anions in the melt. The channel's gap, which the barrier for electrons subtracts, is unchecked, as are the density, the permittivity and the bonds.", "properties": {}}, "caveats": ["The barriers rest on the dipoles of the film's faces, which the potential and the assumed amount of hydrogen set, and the standard errors leave that out. The potential feels no long-range field, and nothing keeps a film unpolarised. So a stack's barriers are for the film's middle, between faces whose own can differ by 2 eV. An insulator that is grown on a sheet may meet it quite differently, and its screening of the sheet's gap isn't included.", "A stack has a gap if r²SCAN gives it over 0.3 eV at its one k-point. The others are averaged in, and the mean is unsound if they are the majority.", "By our own rule, a cell is partly crystallised if its cations' strongest Bragg peak is over half a perfect crystal's. Glassy ones have 0.15 to 0.4 of it, and some lie between.", "The hybrid's gaps of these glasses can miss those of real films by about 2 eV either way. Silica's is 9.9 eV against a measured 8.9 (Afanas'ev and Stesmans, 2000).", "The quick quench leaves defects in some films, such as molecules of water, or silicon with under four anions."], "this_stack": {"electron_barrier_ev": 1.315, "hole_barrier_ev": 1.66, "r2scan_gap_at_one_k_point_ev": 2.391}, "mean_of_all_stacks": {"electron_barrier_ev": 1.283, "hole_barrier_ev": 1.693, "percent_with_a_gap": 100.0}, "partly_crystallised": false, "strongest_bragg_peak_of_the_cations": 0.186, "closest_pair_across_without_hydrogen": {"atoms": "S–O", "angstrom": 2.83}, "hydrogens_on_no_anion": 0, "quench_ps": 15.3, "structure_from_learned_potential": {"lattice_angstrom": [[10.97, 0.0, 0.0], [-5.485, 9.5, 0.0], [0.0, 0.0, 26.465]], "sites_fractional": [["W", 0.1604, 0.6691, 0.0414], ["S", 0.8266, 0.3364, 0.9819], ["S", 0.8279, 0.3371, 0.1004], ["W", 0.3265, 0.0024, 0.0417], ["S", 0.9934, 0.668, 0.9819], ["S", 0.9941, 0.6707, 0.0996], ["W", 0.1602, 0.1689, 0.0412], ["S", 0.8262, 0.836, 0.9819], ["S", 0.8288, 0.8369, 0.0999], ["W", 0.3274, 0.5038, 0.041], ["S", 0.994, 0.169, 0.9821], ["S", 0.9941, 0.1696, 0.1002], ["W", 0.4937, 0.8361, 0.0422], ["S", 0.1606, 0.5036, 0.9818], ["S", 0.1606, 0.5028, 0.1], ["W", 0.4939, 0.3381, 0.0425], ["S", 0.1618, 0.0032, 0.9815], ["S", 0.1593, 0.0021, 0.0998], ["W", 0.6608, 0.6703, 0.0417], ["S", 0.3274, 0.3358, 0.9828], ["S", 0.3257, 0.3376, 0.1001], ["W", 0.8279, 0.0029, 0.0414], ["S", 0.4945, 0.6712, 0.9827], ["S", 0.4938, 0.6694, 0.1007], ["W", 0.6619, 0.1707, 0.0417], ["S", 0.3269, 0.8352, 0.9837], ["S", 0.3266, 0.8364, 0.1009], ["W", 0.8272, 0.5027, 0.0414], ["S", 0.4942, 0.173, 0.9844], ["S", 0.4946, 0.17, 0.1005], ["W", 0.9938, 0.8364, 0.0403], ["S", 0.66, 0.5028, 0.9831], ["S", 0.6617, 0.5046, 0.101], ["W", 0.9937, 0.3361, 0.0409], ["S", 0.6602, 0.0025, 0.9833], ["S", 0.6616, 0.0037, 0.1007], ["O", 0.1416, 0.6387, 0.774], ["O", 0.3203, 0.5095, 0.8006], ["O", 0.6325, 0.0385, 0.5757], ["O", 0.7224, 0.8293, 0.207], ["O", 0.349, 0.9927, 0.8034], ["Ga", 0.8184, 0.1366, 0.4415], ["La", 0.5363, 0.2459, 0.8602], ["La", 0.6982, 0.5424, 0.7806], ["O", 0.6656, 0.6663, 0.4175], ["O", 0.1105, 0.8184, 0.6914], ["Ga", 0.1147, 0.4082, 0.3459], ["O", 0.097, 0.0007, 0.2752], ["O", 0.9452, 0.6986, 0.7908], ["O", 0.6754, 0.1459, 0.8228], ["O", 0.4742, 0.4782, 0.8808], ["O", 0.6058, 0.4993, 0.3354], ["La", 0.6862, 0.9378, 0.8063], ["La", 0.7912, 0.377, 0.6628], ["La", 0.9765, 0.0376, 0.3515], ["O", 0.9403, 0.309, 0.4658], ["O", 0.6601, 0.1331, 0.4703], ["O", 0.3974, 0.3592, 0.4118], ["O", 0.2542, 0.1788, 0.8587], ["O", 0.8461, 0.4096, 0.7494], ["La", 0.0877, 0.9228, 0.8363], ["O", 0.8635, 0.3415, 0.5751], ["Ga", 0.6911, 0.8978, 0.2637], ["O", 0.6203, 0.6773, 0.6848], ["O", 0.8489, 0.7993, 0.6058], ["Ga", 0.1439, 0.7224, 0.5075], ["Ga", 0.5992, 0.0534, 0.6501], ["O", 0.0933, 0.0413, 0.7654], ["Ga", 0.4998, 0.7401, 0.691], ["O", 0.602, 0.7653, 0.3153], ["O", 0.1668, 0.7778, 0.8729], ["O", 0.9033, 0.6036, 0.2197], ["Ga", 0.1581, 0.9051, 0.317], ["O", 0.8178, 0.7854, 0.5124], ["O", 0.834, 0.0679, 0.2869], ["Ga", 0.2719, 0.1236, 0.2534], ["O", 0.2165, 0.5418, 0.5944], ["O", 0.8822, 0.7941, 0.3336], ["Ga", 0.4223, 0.7921, 0.4658], ["Ga", 0.8294, 0.2586, 0.7841], ["La", 0.6539, 0.8291, 0.572], ["La", 0.2254, 0.7681, 0.6244], ["O", 0.2092, 0.3495, 0.5027], ["Ga", 0.9519, 0.1403, 0.6897], ["Ga", 0.129, 0.9908, 0.7048], ["O", 0.3311, 0.5993, 0.4704], ["Ga", 0.5529, 0.058, 0.4101], ["O", 0.4545, 0.7784, 0.8566], ["O", 0.8911, 0.0572, 0.5521], ["O", 0.3026, 0.4888, 0.3228], ["O", 0.326, 0.1787, 0.1904], ["O", 0.6701, 0.2537, 0.2871], ["Ga", 0.3028, 0.5263, 0.5372], ["O", 0.7488, 0.4558, 0.853], ["Ga", 0.3508, 0.8685, 0.853], ["Ga", 0.9033, 0.4147, 0.5115], ["La", 0.8395, 0.5237, 0.2944], ["O", 0.8589, 0.9939, 0.4322], ["O", 0.0402, 0.5515, 0.6667], ["O", 0.4931, 0.8569, 0.6427], ["La", 0.3771, 0.7403, 0.3256], ["Ga", 0.1398, 0.4296, 0.4503], ["Ga", 0.4566, 0.1144, 0.751], ["O", 0.8073, 0.5084, 0.5009], ["La", 0.053, 0.992, 0.5673], ["Ga", 0.3823, 0.1672, 0.637], ["O", 0.8117, 0.1439, 0.6498], ["O", 0.3093, 0.6079, 0.6929], ["O", 0.0905, 0.5391, 0.5018], ["La", 0.1297, 0.2605, 0.7969], ["O", 0.7382, 0.1238, 0.3769], ["Ga", 0.4943, 0.1834, 0.3159], ["O", 0.4704, 0.8582, 0.3979], ["O", 0.1284, 0.7298, 0.3293], ["Ga", 0.1567, 0.4695, 0.6584], ["La", 0.6482, 0.4347, 0.4281], ["O", 0.5231, 0.2937, 0.7771], ["O", 0.1012, 0.3192, 0.6989], ["Ga", 0.0114, 0.6488, 0.7294], ["Ga", 0.3013, 0.6389, 0.7624], ["O", 0.6484, 0.7086, 0.8161], ["Ga", 0.6973, 0.6929, 0.3489], ["O", 0.3306, 0.8131, 0.5289], ["O", 0.5624, 0.1983, 0.6248], ["Ga", 0.736, 0.8187, 0.4578], ["O", 0.2115, 0.0864, 0.4859], ["O", 0.9615, 0.3733, 0.3082], ["La", 0.4772, 0.0909, 0.5322], ["O", 0.4856, 0.3296, 0.5094], ["O", 0.3845, 0.2669, 0.2989], ["O", 0.6998, 0.5234, 0.5966], ["Ga", 0.8397, 0.6519, 0.547], ["O", 0.0388, 0.742, 0.5585], ["O", 0.3473, 0.0124, 0.2885], ["Ga", 0.3147, 0.2803, 0.4728], ["Ga", 0.4698, 0.6192, 0.8433], ["O", 0.5984, 0.1073, 0.7161], ["O", 0.3714, 0.313, 0.6118], ["O", 0.5254, 0.1968, 0.3831], ["Ga", 0.7555, 0.664, 0.6513], ["O", 0.1686, 0.0023, 0.3756], ["O", 0.3872, 0.9847, 0.4532], ["O", 0.8627, 0.5261, 0.3846], ["O", 0.151, 0.5524, 0.3934], ["O", 0.1052, 0.776, 0.4457], ["O", 0.4636, 0.0158, 0.897], ["O", 0.9884, 0.3397, 0.8269], ["O", 0.8729, 0.1217, 0.7534], ["O", 0.2792, 0.0052, 0.5968], ["O", 0.4853, 0.5824, 0.5584], ["O", 0.6005, 0.8466, 0.4894], ["La", 0.9906, 0.5467, 0.8493], ["Ga", 0.2208, 0.9732, 0.4363], ["O", 0.9285, 0.0233, 0.8515], ["Ga", 0.0474, 0.6448, 0.3926], ["O", 0.822, 0.5914, 0.6971], ["Ga", 0.5116, 0.432, 0.5702], ["O", 0.4823, 0.7978, 0.7541], ["Ga", 0.407, 0.4067, 0.3442], ["Ga", 0.7942, 0.2007, 0.3128], ["O", 0.3265, 0.1026, 0.7009], ["O", 0.5262, 0.9092, 0.261], ["O", 0.0343, 0.0462, 0.6599], ["O", 0.0955, 0.2809, 0.3941], ["Ga", 0.8265, 0.1624, 0.5776], ["H", 0.4097, 0.2702, 0.1906], ["H", 0.9347, 0.6407, 0.1864], ["H", 0.8208, 0.8591, 0.204], ["H", 0.5252, 0.987, 0.2447], ["H", 0.5477, 0.5228, 0.9057], ["H", 0.9245, 0.0513, 0.8857], ["H", 0.255, 0.2207, 0.8909], ["H", 0.5261, 0.9941, 0.9154]]}, "structure_after_r2scan": {"lattice_angstrom": [[10.97, 0.0, 0.0], [-5.485, 9.5, 0.0], [0.0, 0.0, 26.465]], "sites_fractional": [["W", 0.1607, 0.6767, 0.0445], ["S", 0.8279, 0.3442, 0.9849], ["S", 0.8281, 0.3436, 0.104], ["W", 0.3273, 0.0099, 0.0445], ["S", 0.9933, 0.6752, 0.9848], ["S", 0.9945, 0.678, 0.1032], ["W", 0.161, 0.1769, 0.0444], ["S", 0.8267, 0.8434, 0.9848], ["S", 0.8293, 0.8439, 0.1036], ["W", 0.3277, 0.5113, 0.0438], ["S", 0.9944, 0.1767, 0.985], ["S", 0.9949, 0.1772, 0.1039], ["W", 0.4939, 0.8434, 0.045], ["S", 0.1602, 0.5106, 0.9845], ["S", 0.161, 0.5101, 0.1035], ["W", 0.4941, 0.3451, 0.0451], ["S", 0.1616, 0.0104, 0.9845], ["S", 0.1597, 0.009, 0.1033], ["W", 0.6611, 0.6776, 0.0448], ["S", 0.3275, 0.3435, 0.9851], ["S", 0.3264, 0.3458, 0.1032], ["W", 0.8285, 0.0102, 0.0447], ["S", 0.4952, 0.6784, 0.9851], ["S", 0.4937, 0.6765, 0.1041], ["W", 0.6618, 0.1777, 0.0445], ["S", 0.3263, 0.8418, 0.9861], ["S", 0.3269, 0.8436, 0.1043], ["W", 0.8274, 0.51, 0.0448], ["S", 0.4944, 0.1797, 0.9862], ["S", 0.495, 0.1769, 0.1036], ["W", 0.9941, 0.8436, 0.0436], ["S", 0.6615, 0.5108, 0.9859], ["S", 0.6614, 0.5114, 0.1046], ["W", 0.9942, 0.3435, 0.0443], ["S", 0.6619, 0.01, 0.986], ["S", 0.6617, 0.0107, 0.1041], ["O", 0.1521, 0.6279, 0.7729], ["O", 0.3248, 0.499, 0.8049], ["O", 0.6333, 0.0313, 0.5763], ["O", 0.7031, 0.8073, 0.2116], ["O", 0.3577, 0.9845, 0.8042], ["Ga", 0.8157, 0.1379, 0.4374], ["La", 0.5398, 0.2308, 0.86], ["La", 0.7053, 0.529, 0.7837], ["O", 0.6655, 0.6687, 0.4178], ["O", 0.1046, 0.8056, 0.6921], ["Ga", 0.1048, 0.4069, 0.345], ["O", 0.0927, 0.9984, 0.2717], ["O", 0.9546, 0.6879, 0.7914], ["O", 0.6799, 0.1347, 0.8224], ["O", 0.4981, 0.4766, 0.8814], ["O", 0.5957, 0.5022, 0.3351], ["La", 0.6956, 0.9299, 0.8056], ["La", 0.7894, 0.3723, 0.6623], ["La", 0.9581, 0.0316, 0.3453], ["O", 0.936, 0.3077, 0.4649], ["O", 0.6577, 0.1293, 0.4687], ["O", 0.39, 0.3567, 0.4124], ["O", 0.2642, 0.1713, 0.8583], ["O", 0.8543, 0.4074, 0.7502], ["La", 0.0992, 0.9141, 0.8345], ["O", 0.8645, 0.3405, 0.5743], ["Ga", 0.6666, 0.8931, 0.2624], ["O", 0.6454, 0.7371, 0.6636], ["O", 0.8665, 0.7845, 0.6031], ["Ga", 0.1514, 0.7268, 0.5018], ["Ga", 0.5945, 0.0495, 0.6486], ["O", 0.0956, 0.0301, 0.7648], ["Ga", 0.496, 0.744, 0.6875], ["O", 0.5954, 0.7793, 0.3207], ["O", 0.1774, 0.7678, 0.8734], ["O", 0.912, 0.6359, 0.2229], ["Ga", 0.1573, 0.9092, 0.3153], ["O", 0.8279, 0.7894, 0.5113], ["O", 0.8122, 0.067, 0.2809], ["Ga", 0.268, 0.1258, 0.2522], ["O", 0.2189, 0.5433, 0.5941], ["O", 0.8676, 0.7899, 0.3288], ["Ga", 0.4321, 0.7833, 0.4652], ["Ga", 0.8319, 0.2497, 0.7829], ["La", 0.6645, 0.8266, 0.5727], ["La", 0.2147, 0.7644, 0.6218], ["O", 0.2027, 0.347, 0.5031], ["Ga", 0.9511, 0.134, 0.6876], ["Ga", 0.1266, 0.9803, 0.7034], ["O", 0.3331, 0.592, 0.4688], ["Ga", 0.5454, 0.0701, 0.4098], ["O", 0.4687, 0.7732, 0.8582], ["O", 0.8925, 0.0544, 0.5545], ["O", 0.2945, 0.4877, 0.3234], ["O", 0.3267, 0.1872, 0.1898], ["O", 0.6677, 0.2629, 0.2811], ["Ga", 0.3032, 0.5224, 0.5367], ["O", 0.7566, 0.4422, 0.8554], ["Ga", 0.3611, 0.8594, 0.8536], ["Ga", 0.905, 0.4165, 0.5111], ["La", 0.8315, 0.5318, 0.2943], ["O", 0.857, 0.9953, 0.4279], ["O", 0.0441, 0.5454, 0.6681], ["O", 0.4654, 0.8566, 0.6438], ["La", 0.3648, 0.7344, 0.3297], ["Ga", 0.1352, 0.4259, 0.4498], ["Ga", 0.4581, 0.1054, 0.7501], ["O", 0.806, 0.5081, 0.5011], ["La", 0.057, 0.9921, 0.565], ["Ga", 0.3817, 0.1642, 0.6369], ["O", 0.8116, 0.1435, 0.6496], ["O", 0.3239, 0.5823, 0.6945], ["O", 0.0922, 0.5412, 0.4993], ["La", 0.1333, 0.2499, 0.7955], ["O", 0.7311, 0.1224, 0.3736], ["Ga", 0.4963, 0.1958, 0.3124], ["O", 0.4504, 0.8676, 0.4022], ["O", 0.1253, 0.7332, 0.3279], ["Ga", 0.1634, 0.4657, 0.6581], ["La", 0.6432, 0.4384, 0.4289], ["O", 0.5261, 0.2837, 0.7776], ["O", 0.1023, 0.3112, 0.6971], ["Ga", 0.0167, 0.6352, 0.7303], ["Ga", 0.3107, 0.6244, 0.7624], ["O", 0.6556, 0.6997, 0.8138], ["Ga", 0.6859, 0.6943, 0.349], ["O", 0.34, 0.826, 0.5188], ["O", 0.5622, 0.1968, 0.6235], ["Ga", 0.7462, 0.8234, 0.4574], ["O", 0.1828, 0.0845, 0.4843], ["O", 0.9543, 0.3765, 0.3069], ["La", 0.4805, 0.0909, 0.531], ["O", 0.4777, 0.3248, 0.5101], ["O", 0.3784, 0.2711, 0.2971], ["O", 0.6962, 0.5165, 0.5974], ["Ga", 0.8466, 0.6537, 0.5475], ["O", 0.0493, 0.7425, 0.554], ["O", 0.3479, 0.0196, 0.2877], ["Ga", 0.3077, 0.2759, 0.4735], ["Ga", 0.4805, 0.6118, 0.8442], ["O", 0.604, 0.1086, 0.7147], ["O", 0.3717, 0.3129, 0.6142], ["O", 0.5482, 0.222, 0.3776], ["Ga", 0.7557, 0.6605, 0.6504], ["O", 0.1532, 0.0035, 0.3722], ["O", 0.3907, 0.0473, 0.4494], ["O", 0.8593, 0.534, 0.3836], ["O", 0.1452, 0.5519, 0.3928], ["O", 0.1128, 0.785, 0.4415], ["O", 0.4687, 0.0046, 0.8999], ["O", 0.9909, 0.3271, 0.8262], ["O", 0.8766, 0.1149, 0.7523], ["O", 0.2793, 0.0057, 0.5953], ["O", 0.4859, 0.5799, 0.5573], ["O", 0.6078, 0.8441, 0.4894], ["La", 0.0008, 0.5362, 0.8479], ["Ga", 0.2092, 0.9839, 0.434], ["O", 0.9391, 0.0158, 0.851], ["Ga", 0.0448, 0.6481, 0.391], ["O", 0.8071, 0.5811, 0.6986], ["Ga", 0.51, 0.4286, 0.571], ["O", 0.4877, 0.7889, 0.7536], ["Ga", 0.3973, 0.4041, 0.3449], ["Ga", 0.7852, 0.2055, 0.3099], ["O", 0.3256, 0.0908, 0.7003], ["O", 0.4889, 0.8763, 0.2549], ["O", 0.0305, 0.0351, 0.6594], ["O", 0.0841, 0.2766, 0.3917], ["Ga", 0.8262, 0.1607, 0.5776], ["H", 0.4069, 0.2809, 0.192], ["H", 0.9663, 0.6987, 0.1962], ["H", 0.7925, 0.8115, 0.2165], ["H", 0.4739, 0.9528, 0.2455], ["H", 0.5884, 0.5244, 0.8982], ["H", 0.9365, 0.0504, 0.8843], ["H", 0.2638, 0.2159, 0.8897], ["H", 0.5404, 0.9869, 0.9131]]}, "definitions": "The barrier for holes is the channel's valence edge less the insulator's, and that for electrons is the insulator's conduction edge less the channel's. By our own rule, the glass's valence edge passes over one filled level for every 20 anions, which in oxides usually puts it 0.2 to 0.7 eV under the highest, and with nitrogen can put it further. Its conduction edge passes over up to as many empty levels that are spread over fewer than ten atoms.", "run_times": ["r²SCAN and HSE06 on the channel in our DFT code, 2 runs (3 to 12 atoms): 22 to 28 s each on 16 vCPUs (AMD EPYC, Intel Xeon).", "melt, quench and vibrations of the glass with PET-MAD, 6 runs (110 atoms): 2,266 to 2,457 s each on 4 vCPUs (AMD EPYC).", "r²SCAN relaxation of the glass in our DFT code, 6 runs (110 atoms): 172 to 294 s each on 16 vCPUs (AMD EPYC, Intel Xeon).", "levels of the glass in our DFT code, once with HSE06 and twice with dielectric-dependent PBE0, 6 runs (110 atoms): 344 to 837 s each on 16 vCPUs (AMD EPYC, Intel Xeon).", "melt and quench of the film with PET-MAD, 16 runs (137 atoms): 1,818 to 2,913 s each on 4 vCPUs (AMD EPYC).", "relaxation of the sheet on the film with PET-MAD and D3, 16 runs (173 atoms): 175 to 677 s each on 4 vCPUs (AMD EPYC, Intel Xeon).", "r²SCAN+rVV10 relaxation of the stack in our DFT code, 16 runs (173 atoms): 71 to 348 s each on 16 vCPUs (AMD EPYC, Intel Xeon)."]}